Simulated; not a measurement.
{"guest": "N", "face": "tetragonal WSi₂(112)", "about": "N in place of W, from the face inwards. That bears on whether it gathers at the face of a growing film of WSi2, or is buried in it. The face was cut from the crystal with a = 3.23, c = 7.86 Å, with Si outermost. Its outer atoms shift off their symmetric places, in patterns that lie within 0.02 eV a cell of one another.", "method": "Plane-wave PAW DFT in VASP 6.6.1, with its usual datasets at 450 eV. rev-vdW-DF2 made the structures, from the proposals of the learned potential PET-MAD. RPBE, BEEF-vdW and r²SCAN+rVV10 are single points on those, with all lengths scaled to each one's own lattice. The face is an ideal one, in a small cell with no other defect, and energies are electronic unless they say otherwise. The slab is W20Si48, 10.4 Å thick with its lowest 20 atoms held, in a cell of 0.83 nm² by 24 Å. Its k-mesh is 3×2 shifted for structures and 4×4 shifted for energies, which are extrapolated from a Gaussian smearing of 0.2 eV, and have a dipole correction. The slab's runs have no spin, and each state was tested for a magnet from one start in rev-vdW-DF2. Against rev-vdW-DF2's, lengths are +0.5% in RPBE, +0.0% in BEEF-vdW, -0.6% in r²SCAN+rVV10. The guest is counted from NH3 less 3/2 H2, in the gas, and the atom that it replaces from solid W, which needn't be in equilibrium with this compound.", "search": "One W atom was replaced in each of 3 of its planes. At each site, PET-MAD relaxed 32 starts up to 1.5 Å off the site, and DFT the lowest one or two that stayed within 2.4 Å of it and left the other atoms on theirs. Any structure in which whole planes of the film had slid was set aside, even if lower, since these values are for the unfaulted film. The guest may be lower between the atoms, on top of the face, or where a neighbour has filled the site, none of which is sought here, and nor is any barrier.", "known_errors": ["Our check against measurements, mostly quoted ones, had only lone atoms in pure metals, with no halogen and only two on a lattice site. It added the interstitials' zero-point energies. For the deepest H's energy against the enthalpy of solution in the bulk, in 14 cases (H), rev-vdW-DF2 was off by a mean 0.11 eV (24% of their mean size), and by 21% in the changes between them, which met our mark. The first figure is 42% in RPBE, 52% in BEEF-vdW and 23% in r²SCAN+rVV10. For the face's state against the deepest, beside the enthalpy of segregation, in 15 cases (C, S, Si and H), rev-vdW-DF2 was off by a mean 0.29 eV (23% of their mean size), and by 56% in the changes between them, which missed our mark. The first figure is 25% in RPBE, 25% in BEEF-vdW and 30% in r²SCAN+rVV10. Those on a lattice site were off by 0.70 eV (50%) and 0.75 eV (79%), against measurements that we had marked beforehand as weak.", "In random samples, the differences between a case's states and tops moved by a mean 0.01 eV (1% of their mean size) and at most 0.10 eV, in 174 cases, with two more k-points each way in rev-vdW-DF2. Lone atoms' formation energies then moved by a mean 0.01 eV (1% of their mean size) and at most 0.14 eV, in 171 cases. The Bader charges' grid wasn't tested.", "Our DFT code, a second code with its own datasets, differed on the energies between states and tops by a mean 0.02 eV (1% of their mean size) and at most 0.14 eV, in 122 cases, and in r²SCAN+rVV10 by a mean 0.02 eV (1% of their mean size) and at most 0.15 eV, in 122 cases. It didn't repeat the formation energies.", "On lattice sites, a larger slab moved those differences in rev-vdW-DF2 by a mean 0.11 eV (13% of their mean size) and at most 0.53 eV, in 18 cases, and the formation energies by a mean 0.09 eV (5% of their mean size) and at most 0.59 eV, in 20 cases.", "Between the atoms, a larger slab moved those differences in rev-vdW-DF2 by a mean 0.08 eV (4% of their mean size) and at most 0.37 eV, in 9 cases, and the formation energies by a mean 0.05 eV (4% of their mean size) and at most 0.20 eV, in 9 cases.", "With three times the starts, on the same potential, 1 of 119 states and 1 of 15 tops were new or over 0.05 eV lower."], "sites": [{"site_under_the_outermost_atoms_Å": 1.2, "the_guest_lies": "beside or over the vacancy, rather than in it", "formation_energy_eV": {"rev-vdW-DF2": 2.26, "RPBE": 2.77, "BEEF-vdW": 2.49, "r²SCAN+rVV10": 2.59, "range": "0.51 eV, 20% of their mean size", "signs": "agree"}, "energy_over_that_at_5.1_Å_eV": {"rev-vdW-DF2": -2.05, "RPBE": -2.06, "BEEF-vdW": -2.25, "r²SCAN+rVV10": -2.17, "range": "0.20 eV, 9% of their mean size", "signs": "agree"}, "in_rev-vdW-DF2": {"move_off_the_site_Å": 1.6, "height_over_the_clean_face's_outermost_atoms_Å": -0.29, "nearest_neighbours_Å": {"Si": [1.75, 1.75, 1.85]}, "bader_charge_e": -2.18, "largest_move_of_a_film_atom_Å": 0.99, "it_and_its_neighbours_Å": "N 0.00 0.00 -0.29; Si -1.41 1.03 -0.46; Si 0.21 -1.70 -0.65; Si 1.25 0.46 -1.57"}}, {"site_under_the_outermost_atoms_Å": 3.1, "the_guest_lies": "beside or over the vacancy, rather than in it", "formation_energy_eV": {"rev-vdW-DF2": 3.13, "RPBE": 3.67, "BEEF-vdW": 3.57, "r²SCAN+rVV10": 3.49, "range": "0.54 eV, 16% of their mean size", "signs": "agree"}, "energy_over_that_at_5.1_Å_eV": {"rev-vdW-DF2": -1.17, "RPBE": -1.16, "BEEF-vdW": -1.17, "r²SCAN+rVV10": -1.28, "range": "0.12 eV, 10% of their mean size", "signs": "agree"}, "in_rev-vdW-DF2": {"move_off_the_site_Å": 1.46, "height_over_the_clean_face's_outermost_atoms_Å": -2.08, "nearest_neighbours_Å": {"Si": [1.77, 1.85, 1.87, 1.87]}, "bader_charge_e": -2.34, "largest_move_of_a_film_atom_Å": 0.53, "it_and_its_neighbours_Å": "N 0.00 0.00 -2.08; Si 0.00 -1.63 -1.38; Si 0.00 1.23 -0.70; Si 1.79 0.04 -2.61; Si -1.80 0.04 -2.61"}}, {"site_under_the_outermost_atoms_Å": 5.1, "the_guest_lies": "beside or over the vacancy, rather than in it", "formation_energy_eV": {"rev-vdW-DF2": 4.31, "RPBE": 4.83, "BEEF-vdW": 4.73, "r²SCAN+rVV10": 4.77, "range": "0.52 eV, 11% of their mean size", "signs": "agree"}, "in_rev-vdW-DF2": {"move_off_the_site_Å": 1.25, "height_over_the_clean_face's_outermost_atoms_Å": -4.59, "nearest_neighbours_Å": {"Si": [1.75, 1.87, 1.91, 1.99]}, "bader_charge_e": -2.29, "largest_move_of_a_film_atom_Å": 0.55, "it_and_its_neighbours_Å": "N 0.00 0.00 -4.59; Si 0.26 -1.46 -3.65; Si 0.27 1.05 -3.07; Si -1.90 -0.01 -4.46; Si 0.25 -0.98 -6.30"}}], "doubts": ["Some of these results are doubtful; see the notes after them."], "notes_on_the_results": {"doubts": ["The state at 3.1 Å isn't the lowest that was found. A structure with one of the film's atoms moved by over 1.5 Å lies 0.05 eV lower, in rev-vdW-DF2 on the structures' mesh, and such structures weren't sought for themselves."]}, "run_times": ["rev-vdW-DF2 single points on a crystal at several volumes in VASP, 2 runs (1 to 3 atoms): 327 to 403 s each on 16 vCPUs (AMD EPYC, Intel Xeon).", "RPBE single points on a crystal at several volumes in VASP, 2 runs (1 to 3 atoms): 21 to 76 s each on 16 vCPUs (AMD EPYC, Intel Xeon).", "BEEF-vdW single points on a crystal at several volumes in VASP, 2 runs (1 to 3 atoms): 228 to 552 s each on 16 vCPUs (AMD EPYC, Intel Xeon).", "r²SCAN+rVV10 single points on a crystal at several volumes in VASP, 2 runs (1 to 3 atoms): 94 to 250 s each on 16 vCPUs (AMD EPYC).", "a search with the learned potential PET-MAD, 4 runs (68 atoms): 74 to 114 s each on 16 vCPUs (AMD EPYC).", "rev-vdW-DF2 relaxation of a slab in VASP, with the learned potential PET-MAD choosing the steps, 8 runs (68 atoms): 417 to 895 s each on 16 vCPUs (AMD EPYC).", "rev-vdW-DF2 single point on a slab in VASP, with Bader's charges by critic2, 5 runs (68 atoms): 360 to 732 s each on 16 vCPUs (AMD EPYC, Intel Xeon).", "RPBE, BEEF-vdW and r²SCAN+rVV10 single points on a slab in VASP, 4 runs (68 atoms): 2,092 to 4,011 s each on 16 vCPUs (AMD EPYC, Intel Xeon).", "rev-vdW-DF2 test for spin in VASP, 4 runs (68 atoms): 886 to 4,108 s each on 16 vCPUs (AMD EPYC).", "rev-vdW-DF2 relaxation of a molecule, and its single points in four functionals, in VASP, 2 runs (2 to 4 atoms): 132 to 197 s each on 16 vCPUs (AMD EPYC, Intel Xeon)."]}